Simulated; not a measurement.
{"formula": "CuPSe4", "space_group": "C2/c", "property": "relaxed structure and formation energy", "method": {"name": "r²SCAN+rVV10", "program": "dft", "known_error": "On crystals of molecules or chains in our tests, it missed measured formation enthalpies by 0.07 eV per atom and volumes by 3% on average. Its competing phases and elements may have used any of our builds. Put on one zero, their energies agreed within 0.13 meV per atom in nine of ten, but about one magnetic run in fifty ended in another state."}, "notes": ["The hull is built from a list of measured and predicted phases of these elements, in the same method. Most of those were relaxed by a learned potential and then loosely by DFT, which in a few left the potential's cell as it was.", "In our tests the cohesive energies of 22 transition metals missed by 0.4 eV per atom on average, and a compound carries its elements' errors in proportion.", "A label such as Se1 counts that element's sites, in the structure's order.", "Through its 4 Se, Cu shares edges with 2 P. Through its 4 Se, P shares edges with 2 Cu.", "The formation energy is relative to fcc Cu, black P (measured enthalpies usually start from red P or else from white P, which lies higher) and trigonal Se.", "r²SCAN+rVV10 puts Cu's and Ag's filled d levels too high, so such a compound's gap is typically 0.6 to 1.1 eV too narrow, and can close."], "structure": {"cell": {"a": 12.777, "b": 9, "c": 5.842, "beta": 105.59}, "sites": [["Cu", "4c", 0.25, 0.25, 0], ["P", "4e", 0, 0.7482, 0.25], ["Se", "8f", 0.0992, 0.3743, 0.0601], ["Se", "8f", 0.1354, 0.1288, 0.6717]], "relaxed_in": "r²SCAN+rVV10", "before_relaxation": {"source": "a calculated one from the Alexandria database", "space_group": "P-1", "cell": {"a": 6.401, "b": 7.656, "c": 8.503, "alpha": 80.19, "beta": 84.29, "gamma": 76.68}, "sites": [["Cu", "1a", 0, 0, 0], ["Cu", "1h", 0.5, 0.5, 0.5], ["P", "2i", 0.2438, 0.7527, 0.7465], ["Se", "2i", 0.0803, 0.2257, 0.1281], ["Se", "2i", 0.2584, 0.786, 0.482], ["Se", "2i", 0.3351, 0.9703, 0.8503], ["Se", "2i", 0.4653, 0.4811, 0.7818]]}}, "values": {"formation_energy_eV_per_atom": -0.066, "energy_above_hull_meV_per_atom": 45, "cohesive_energy_eV_per_atom": 3.15, "band_gap_eV": 0.74, "gap_is_direct": false, "least_direct_gap_eV": 0.83, "density_g_per_cm3": 4.21, "volume_Å3_per_atom": 26.96, "magnetic_order": "none", "dimensions_of_bonding": 1, "is_polar": false, "nearest_neighbours_Å": {"P–Se": 2.2, "Cu–Se": 2.33}, "neighbours": {"Cu": "4 Se (2 at 2.33 and 2 at 2.35 Å) [CuSe₄ square]", "P": "4 Se (2 at 2.20 and 2 at 2.21 Å)", "Se1": "1 P at 2.21 Å and 1 Cu at 2.33 Å (P–Se–Cu 87°)", "Se2": "1 P at 2.20 Å and 1 Cu at 2.35 Å (P–Se–Cu 87°)"}, "lowest_mixture_of_other_formulas": [{"formula": "Cu2PSe4", "space_group": "I-42m", "share_of_atoms": 0.583, "formation_energy_eV_per_atom": -0.164, "structure_is_from": "OQMD"}, {"formula": "P2Se7", "space_group": "P-1", "share_of_atoms": 0.375, "formation_energy_eV_per_atom": -0.041, "structure_is_by_analogy": true}, {"formula": "Se", "share_of_atoms": 0.042}], "energy_above_that_mixture_meV_per_atom": 45}, "notes_on_the_results": {"notes": ["DFT reaches this structure both by itself and after a learned potential has taken the relaxation's first steps. No distortion of lower symmetry was looked for, except any that an order of spins or orbitals brings, so the crystal may be unstable against one.", "The crystal's relaxation began in space group P-1 with 12 atoms in the primitive cell, and ended within 0.03 Å of the higher symmetry of space group C2/c.", "The strongest bonds, judged by their lengths, form chains, and the shortest contact between those is Se–Se at 3.33 Å.", "No other structure of this formula was found to lie lower.", "No moments survive from a start with parallel spins.", "The band gap is indirect, from a point near k = (1.11, 0, −0.44) to Γ. The least direct gap lies at a point near k = (0.04, 0, −0.19). Here k is in the reciprocal axes of the conventional cell."]}, "run_times": {"relaxation_and_ground_state": ["The learned potential PET-MAD, first guess at the structure, which DFT may not use (12 atoms): 12 s on 4 vCPUs (Intel Xeon).", "r²SCAN+rVV10 single point, 4 runs (12 atoms): from 11 s to 15 s (both of those: 144 k-points) on 16 vCPUs (AMD EPYC), summing to 51 s.", "r²SCAN+rVV10 relaxation, 5 runs (12 atoms): from 11 s (36 k-points, 2 steps) to 52 s (60 k-points, 12 steps) on 16 vCPUs (AMD EPYC), summing to 2.0 min.", "r²SCAN+rVV10 single point with band energies, 3 runs (12 atoms, 72 k-points): from 11 s (bands at 15 k-points) to 20 s (bands at 197 k-points) on 16 vCPUs (AMD EPYC), summing to 48 s.", "Together these used 59 vCPU-minutes."]}}